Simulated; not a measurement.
{"formula": "MgHgS2", "space_group": "P3m1", "property": "elastic stiffness", "method": {"name": "r²SCAN, from the stresses under small strains with the atoms relaxed, at 0 K", "program": "dft", "known_error": "In our tests of r²SCAN on semiconductors and insulators without moments, the bulk modulus was typically 6% from the measured one (167 crystals), and the shear modulus 4%, mostly too high (57)."}, "notes": ["The values leave out spin–orbit coupling.", "The remaining notes are on the crystal's structure and ground state.", "The gap in r²SCAN is typically 20 to 30% too narrow, by our tests."], "caution": "Some of these results are doubtful; see the notes after them.", "values": {"bulk_modulus_GPa": null, "shear_modulus_GPa": null, "young_modulus_GPa": null, "poisson_ratio": null, "elastically_stable": null, "elastic_constants_GPa": null, "density_g_per_cm3": 5.54}, "structure": {"cell": {"a": 3.884, "c": 6.627}, "sites": [["Mg", "1a", 0, 0, 0], ["Hg", "1b", "1/3", "2/3", 0.4736], ["S", "1b", "1/3", "2/3", 0.837], ["S", "1c", "2/3", "1/3", 0.257]], "relaxed_in": "r²SCAN", "starting_structure": "a calculated one from the Alexandria database"}, "ground_state": {"method": "r²SCAN", "program": "dft", "energy_above_hull_meV_per_atom": 89, "magnetic_order": "none"}, "notes_on_the_results": {"notes": ["A strain of about 1% moves atoms by up to 0.89 Å, and that cell ends about 25 meV per atom below the relaxed crystal. So the crystal is unstable, or only a small barrier keeps it from a lower structure, and there are no reliable elastic constants. Atoms of the site Hg move furthest, one of them roughly along [1−10], under the strain ε₃ = +1%, ε₄ = +0.7%, ε₅ = −1.3% (x along a and y in the plane of a and b).", "A linear fit to the stresses all the same gives, in GPa, C₁₁ = −8.0, C₁₂ = 57.7, C₁₃ = 5.6, C₃₃ = 63.8, C₄₄ = −18.4, C₁₄ = −70.6 (atoms relaxed under strains of about 1%, x along a and y in the plane of a and b). By those the crystal would be mechanically unstable, but such a fit can't show that it is. These numbers may be far off, and don't count as results.", "That fit includes the lower structure's stress, so its numbers aren't this crystal's.", "The remaining notes are on the crystal's structure and ground state.", "Another structure of this formula, one from Alexandria in space group Pna2_1, lies 54 meV per atom below the crystal."]}, "run_times": {"this_property": ["r²SCAN relaxation in a fixed cell for the elastic constants, 4 runs (4 atoms, 243 k-points): from 33 s (6 steps) to 57 s (11 steps) on 4 vCPUs (Intel Xeon), summing to 2.8 min."]}}